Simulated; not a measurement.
{"formula": "Sn(SH)I", "space_group": "C2/m", "property": "band gap", "method": {"name": "HSE06, without phonons or spin–orbit coupling, but for the values that name the coupling", "program": "dft", "known_error": "In our tests on 150 semiconductors to which it gave 1 to 4 eV, HSE06 missed the measured gap by 0.3 eV on average, and was up to about 1 eV too narrow in ionic ones."}, "notes": ["HSE06's band edges were sought on its k-mesh, at points where the ground state's bands lie at or near their edges, and where its own levels pointed to a narrower gap. So a place that symmetry doesn't fix is usually taken from those bands, and is only rough.", "The change that spin–orbit coupling makes to the gap is from HSE06 made self-consistent with it.", "In our tests on 16 gaps under 4 eV, HSE06 with the coupling was 0.2 eV narrower than measured on average, and it can be 1 eV narrower in an ionic crystal.", "Coordinates of k are in the reciprocal axes of the conventional cell."], "structure": {"cell": {"a": 12.116, "b": 4.294, "c": 8.982, "beta": 119.62}, "sites": [["Sn", "4i", 0.1964, 0, 0.2091], ["H", "4i", 0.0872, 0, 0.6175], ["S", "4i", 0.1824, 0, 0.5807], ["I", "4i", 0.4176, 0, 0.1458]], "relaxed_in": "r²SCAN+rVV10", "starting_structure": "a calculated one, made by putting other elements into a structure from the Materials Project or the Crystallography Open Database and relaxing it with the learned potential PET-OMat"}, "values": {"band_gap_eV": 2.06, "gap_type": "indirect", "valence_top_at": "near k = (0.88, 0.14, −0.01)", "conduction_bottom_at": "zone-boundary point k = (1, 0, 0)", "least_direct_gap_eV": 2.13, "least_direct_gap_at": "zone-boundary point k = (1, 0, 0)", "band_gap_with_spin_orbit_eV": 1.96, "least_direct_gap_with_spin_orbit_eV": 2.02}, "ground_state": {"method": "r²SCAN+rVV10", "program": "dft", "energy_above_hull_meV_per_atom": 33, "band_gap_eV": 1.69, "band_gap_with_spin_orbit_eV": 1.6, "magnetic_order": "none"}, "notes_on_the_results": {"notes": ["At their nearest, the two edges' k-points lie 0.22 Å⁻¹ apart."]}, "run_times": {"this_property": ["HSE06 single point with band energies, 2 runs (8 atoms): 14 s (24 k-points, bands at 2 k-points) and 19 s (60 k-points, bands at 4 k-points) on 16 vCPUs (Intel Xeon).", "HSE06+SOC single point with band energies (8 atoms, 24 k-points, bands at 2 k-points): 82 s on 16 vCPUs (Intel Xeon).", "Together these used 31 vCPU-minutes."]}}